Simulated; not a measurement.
{"material": "amorphous SiO₂/largely crystalline HfO₂ with an oxide layer of 50% Ba and 50% In, at 3.6×10¹⁴ cations/cm²", "family": "thinner and thicker dipole layers between amorphous silica and largely crystalline hafnia", "design": {"dopant": "Ba", "codopant": "In", "share": 50, "cations": 4}, "added_cations_1e14_per_cm2": {"Ba": 1.81, "In": 1.81}, "method": "Learned potentials made this structure. NEP89 quenched the two films, and PET-MAD relaxed them, and then, with every mass set to 25 u, melted the middle of the stack at 5000 K, held it at 3200 K for 4.5 ps, cooled it to 1400 K in 9 ps and then to 100 K, and relaxed it. r²SCAN at 500 eV (PAW, Γ point, dipole correction) then relaxed it for up to 12 steps, towards 0.12 eV/Å. Atoms tagged 0 stayed where the potentials put them, and those tagged 2 moved as one body. The undoped stacks' and crystalline oxides' values were calculated beforehand in the DFT code, with the same PAW files. A threshold shift is the vacuum step of a blank, which is the same stack with a layer of HfO₂, less this stack's. The blank's layer has as many cations as this one. What HSE06 adds to the blank is taken from a blank with eight. No cell was tested for whether bonds still join the silica to the hafnia.", "check_against_measurements": "At this dose the method failed its check. With La, Al and Y, mean shifts from the blank were 0.165 V off, where predicting no shift gives 0.166, though the three came out in the measured order. From the stack with no layer, which wasn't the check's zero, they were 0.05 V off. The measured values were interpolated or scaled from other doses, and the other elements and quantities are unchecked at this one. No measured shift was compared for Ba. No measured shift was compared for In.", "limits": "There is no silicon channel, gate metal or fixed charge, and the layer was put at the interface by hand. The potentials have no explicit long-range electrostatics. PET-MAD's energies favour large dipoles more than r²SCAN's do, so it probably exaggerates differences between layers. The slab's free faces can set its gap. The melt's height is fixed by an assumed volume for each oxide, which the added thickness mostly repeats.", "note": "This is one small glass. Its step scatters from glass to glass by 0.6 to 1.2 V, depending on the layer, so only the mean of many is a prediction. A state's shares are as the DFT code divides it among the atoms, and another division would give other shares.", "zero_of_the_shifts": "The blank only adds HfO₂ to HfO₂, which should shift nothing, yet its vacuum step lies 0.21 ± 0.05 V from that of the stack with no layer, for an unknown cause. So the zero of these shifts is unsure by about that much, and those from the blank were mostly more negative than the measured ones.", "threshold_shift_of_all_cells_V": {"mean": -0.468, "standard_error": 0.082, "cells": 128, "mean_from_the_stack_with_no_layer": -0.255}, "r2SCAN": {"vacuum_step_hafnia_less_silica_eV": -0.544, "slab_gap_eV": 3.529, "highest_filled_state_shares": {"O": 0.96, "Si": 0.0, "Hf": 0.04, "In": 0.0, "Ba": 0.0}, "lowest_empty_state_shares": {"O": 0.55, "Si": 0.05, "Hf": 0.13, "In": 0.24, "Ba": 0.02}, "threshold_shift_V": -0.576, "largest_force_left_eV_per_angstrom": 0.11, "dopants": {"Ba": {"effective_coordination_number": 5.44, "oxygen_bond_angstrom": 2.69, "share_of_its_oxygens_on_Si": 0.55, "share_of_its_oxygens_on_Hf": 0.55}, "In": {"effective_coordination_number": 4.4, "oxygen_bond_angstrom": 2.091, "share_of_its_oxygens_on_Si": 0.56, "share_of_its_oxygens_on_Hf": 0.44}}, "Si_O_Si_bridges": 43, "oxygens_on_one_Si": 10, "O_O_bonds": 0}, "HSE06_on_that_structure": {"vacuum_step_hafnia_less_silica_eV": -0.626, "slab_gap_eV": 4.598}, "structure_from_the_learned_potentials": {"cell_angstrom": [10.5, 10.5, 28.0], "elements": "O O O O Si O O Si O O O Si O O Si O O Si O O O O O O O O O O Si O Si O Si O O Si O Si O O O O Si O Si O O Si O O Si Si Si O O Si O O O O O Si Si O Si Si O Si Si Si O O O O O O O O O O O Hf Hf O Hf Hf O O O O O O O O O O O O O Hf O Hf O Hf O O O Hf O O O O Hf O O O O O Hf O Hf O Hf Hf Hf Hf Hf Hf Hf Hf O O O Hf Hf O O Hf O O O Hf O Hf O O O In O Ba In Ba O", "tags": "101111010100111100110011010010011000100010010101010101110000000101001001112111112221212111222121222222121211122211112212112111112122122222221112111111111", "positions_angstrom": [[1.094, 1.93, 9.907], [8.316, 8.392, 5.458], [3.29, 6.036, 11.693], [0.529, 10.398, 11.964], [0.523, 3.246, 10.625], [9.632, 3.569, 14.408], [6.318, 6.711, 5.279], [4.181, 1.838, 11.992], [1.421, 1.264, 5.533], [6.291, 2.013, 9.627], [6.534, 1.057, 5.958], [5.37, 5.598, 5.971], [6.369, 10.429, 10.678], [4.125, 4.897, 9.524], [8.975, 7.57, 10.793], [0.317, 2.926, 12.243], [9.181, 1.003, 5.599], [1.27, 0.757, 8.83], [8.402, 1.64, 11.531], [5.813, 1.92, 12.245], [0.269, 9.429, 5.734], [5.67, 9.144, 5.766], [7.971, 7.364, 12.026], [3.433, 7.363, 9.347], [2.613, 5.385, 7.574], [5.259, 2.864, 16.273], [7.86, 4.992, 8.135], [8.038, 2.604, 7.316], [3.212, 4.629, 10.836], [3.978, 0.631, 5.734], [2.709, 4.539, 6.19], [9.084, 6.204, 9.988], [3.592, 7.529, 10.99], [3.137, 3.019, 6.487], [5.168, 0.045, 8.031], [8.206, 8.943, 8.358], [1.271, 9.814, 9.555], [0.126, 0.5, 6.116], [1.202, 4.577, 5.597], [2.591, 0.856, 7.903], [2.838, 1.625, 16.981], [9.595, 8.329, 7.779], [6.825, 8.054, 6.04], [5.012, 7.995, 11.461], [2.78, 1.459, 6.402], [4.018, 0.994, 10.515], [8.992, 4.563, 5.796], [8.251, 3.02, 15.097], [10.44, 6.802, 5.805], [3.708, 3.383, 11.716], [10.389, 5.257, 6.278], [1.055, 9.213, 11.049], [3.793, 6.082, 8.414], [10.48, 8.005, 11.129], [9.632, 3.702, 9.938], [6.905, 1.529, 11.1], [3.939, 5.173, 5.302], [8.042, 10.459, 7.792], [7.034, 8.044, 7.669], [0.086, 0.824, 7.729], [4.993, 6.322, 7.371], [9.786, 8.22, 6.164], [7.77, 4.099, 6.786], [8.262, 8.781, 9.942], [9.235, 4.966, 9.005], [5.305, 0.678, 9.536], [6.305, 4.276, 6.127], [5.329, 0.082, 6.408], [0.503, 3.929, 13.605], [7.97, 1.132, 6.681], [10.423, 5.112, 7.913], [2.443, 8.529, 11.547], [9.43, 6.956, 19.09], [10.378, 1.459, 17.648], [5.686, 7.087, 22.667], [8.274, 8.342, 15.959], [6.275, 10.203, 16.669], [4.081, 7.106, 19.121], [4.574, 0.002, 18.986], [3.441, 1.202, 13.244], [8.448, 1.836, 20.904], [1.728, 8.832, 22.293], [4.315, 0.084, 21.194], [0.416, 0.954, 14.525], [9.562, 3.586, 21.194], [5.839, 4.765, 16.113], [5.727, 5.33, 20.711], [3.891, 5.258, 16.688], [1.839, 10.286, 18.817], [7.179, 4.171, 14.669], [8.128, 7.082, 22.719], [2.876, 0.083, 22.718], [3.199, 5.334, 20.906], [6.994, 5.466, 17.48], [0.435, 7.085, 22.665], [9.492, 3.689, 19.114], [5.686, 3.583, 22.669], [0.478, 8.832, 20.708], [2.876, 3.583, 22.721], [1.728, 5.333, 22.293], [8.127, 0.083, 22.717], [6.98, 8.832, 22.294], [1.667, 3.977, 18.437], [1.728, 1.831, 22.293], [3.528, 8.557, 16.714], [0.476, 5.334, 20.707], [8.089, 1.503, 14.514], [5.412, 8.327, 16.189], [1.696, 6.736, 18.295], [3.199, 1.835, 20.905], [8.45, 8.833, 20.904], [8.448, 5.334, 20.903], [8.209, 7.0, 17.545], [1.863, 3.62, 14.422], [6.026, 9.21, 14.313], [5.585, 6.612, 15.196], [8.127, 3.585, 22.721], [5.726, 1.825, 20.711], [2.718, 8.547, 18.558], [0.476, 1.824, 20.709], [1.488, 1.701, 18.562], [6.646, 1.534, 18.342], [6.979, 1.832, 22.295], [6.58, 9.956, 18.802], [7.634, 10.069, 15.122], [3.284, 5.284, 18.511], [8.606, 2.015, 18.398], [0.111, 5.334, 18.476], [4.313, 3.584, 21.197], [4.755, 1.942, 17.878], [2.876, 7.083, 22.719], [5.727, 8.831, 20.711], [8.517, 0.022, 19.056], [9.565, 0.084, 21.192], [6.979, 5.333, 22.295], [3.199, 8.833, 20.904], [0.436, 3.585, 22.663], [4.314, 7.085, 21.194], [5.686, 0.084, 22.667], [0.435, 0.084, 22.665], [6.472, 8.097, 17.97], [9.712, 0.891, 12.995], [0.513, 5.491, 13.3], [9.565, 7.084, 21.192], [8.426, 9.804, 13.25], [1.642, 4.404, 10.479], [9.708, 5.828, 16.777], [2.288, 1.639, 14.923], [4.27, 3.52, 19.013], [8.752, 6.299, 14.172], [6.606, 8.923, 12.249], [2.747, 6.169, 14.462], [8.275, 2.914, 16.678]]}, "structure_after_r2SCAN": {"cell_angstrom": [10.5, 10.5, 28.0], "elements": "O O O O Si O O Si O O O Si O O Si O O Si O O O O O O O O O O Si O Si O Si O O Si O Si O O O O Si O Si O O Si O O Si Si Si O O Si O O O O O Si Si O Si Si O Si Si Si O O O O O O O O O O O Hf Hf O Hf Hf O O O O O O O O O O O O O Hf O Hf O Hf O O O Hf O O O O Hf O O O O O Hf O Hf O Hf Hf Hf Hf Hf Hf Hf Hf O O O Hf Hf O O Hf O O O Hf O Hf O O O In O Ba In Ba O", "tags": "101111010100111100110011010010011000100010010101010101110000000101001001112111112221212111222121222222121211122211112212112111112122122222221112111111111", "positions_angstrom": [[1.099, 1.944, 9.885], [8.316, 8.392, 5.458], [3.29, 6.081, 11.672], [0.529, 10.416, 11.932], [0.546, 3.27, 10.594], [9.501, 3.614, 14.279], [6.318, 6.711, 5.279], [4.196, 1.885, 11.955], [1.421, 1.264, 5.533], [6.274, 2.066, 9.566], [6.534, 1.057, 5.958], [5.37, 5.598, 5.971], [6.377, 10.483, 10.615], [4.153, 4.922, 9.525], [8.996, 7.583, 10.771], [0.314, 2.945, 12.194], [9.181, 1.003, 5.599], [1.27, 0.757, 8.83], [8.414, 1.703, 11.435], [5.83, 1.969, 12.183], [0.269, 9.429, 5.734], [5.67, 9.144, 5.766], [7.933, 7.353, 11.942], [3.362, 7.363, 9.304], [2.613, 5.385, 7.574], [5.019, 2.922, 16.085], [7.86, 4.992, 8.135], [8.038, 2.604, 7.316], [3.227, 4.667, 10.833], [3.978, 0.631, 5.734], [2.709, 4.539, 6.19], [9.122, 6.242, 9.937], [3.587, 7.553, 10.932], [3.137, 3.019, 6.487], [5.168, 0.045, 8.031], [8.206, 8.943, 8.358], [1.272, 9.811, 9.54], [0.126, 0.5, 6.116], [1.202, 4.577, 5.597], [2.591, 0.856, 7.903], [2.653, 1.716, 16.874], [9.595, 8.329, 7.779], [6.825, 8.054, 6.04], [5.04, 8.029, 11.262], [2.78, 1.459, 6.402], [4.016, 1.046, 10.481], [8.992, 4.563, 5.796], [8.093, 3.062, 14.915], [10.44, 6.802, 5.805], [3.73, 3.432, 11.71], [10.389, 5.257, 6.278], [1.066, 9.224, 11.038], [3.793, 6.082, 8.414], [10.494, 8.014, 11.14], [9.641, 3.718, 9.935], [6.913, 1.582, 11.028], [3.939, 5.173, 5.302], [8.042, 10.459, 7.792], [7.034, 8.044, 7.669], [0.086, 0.824, 7.729], [4.993, 6.322, 7.371], [9.786, 8.22, 6.164], [7.77, 4.099, 6.786], [8.301, 8.822, 9.939], [9.235, 4.966, 9.005], [5.3, 0.726, 9.506], [6.305, 4.276, 6.127], [5.329, 0.082, 6.408], [0.398, 3.992, 13.525], [7.97, 1.132, 6.681], [10.423, 5.112, 7.913], [2.462, 8.556, 11.54], [9.183, 7.032, 18.886], [10.176, 1.561, 17.465], [5.409, 7.181, 22.452], [8.141, 8.384, 15.802], [6.13, 10.251, 16.47], [3.855, 7.207, 18.903], [4.354, 0.061, 18.75], [3.444, 1.258, 13.201], [8.172, 1.93, 20.689], [1.452, 8.926, 22.078], [4.038, 0.178, 20.979], [0.385, 1.024, 14.43], [9.286, 3.68, 20.978], [5.618, 4.808, 15.839], [5.45, 5.424, 20.496], [3.686, 5.342, 16.473], [1.626, 10.373, 18.641], [7.003, 4.169, 14.43], [7.851, 7.176, 22.504], [2.599, 0.177, 22.502], [2.923, 5.428, 20.69], [6.76, 5.5, 17.205], [0.158, 7.179, 22.45], [9.242, 3.8, 18.903], [5.409, 3.677, 22.453], [0.201, 8.926, 20.493], [2.6, 3.677, 22.506], [1.451, 5.427, 22.078], [7.85, 0.177, 22.502], [6.704, 8.926, 22.079], [1.455, 4.075, 18.252], [1.452, 1.925, 22.078], [3.343, 8.632, 16.464], [0.2, 5.428, 20.492], [8.018, 1.527, 14.371], [5.23, 8.396, 15.962], [1.481, 6.839, 18.053], [2.922, 1.929, 20.689], [8.174, 8.927, 20.689], [8.171, 5.428, 20.688], [7.98, 7.036, 17.354], [1.746, 3.735, 14.365], [5.927, 9.267, 14.129], [5.378, 6.681, 14.961], [7.85, 3.679, 22.506], [5.45, 1.919, 20.496], [2.518, 8.649, 18.322], [0.199, 1.918, 20.494], [1.267, 1.789, 18.41], [6.446, 1.585, 18.144], [6.702, 1.926, 22.08], [6.375, 10.017, 18.608], [7.522, 10.109, 14.991], [3.078, 5.382, 18.295], [8.401, 2.102, 18.206], [-0.088, 5.423, 18.292], [4.037, 3.678, 20.982], [4.562, 2.038, 17.735], [2.6, 7.177, 22.503], [5.45, 8.925, 20.496], [8.317, 0.1, 18.851], [9.288, 0.178, 20.977], [6.702, 5.427, 22.08], [2.922, 8.927, 20.689], [0.159, 3.679, 22.448], [4.037, 7.179, 20.979], [5.41, 0.178, 22.452], [0.158, 0.178, 22.45], [6.259, 8.153, 17.758], [9.68, 0.918, 12.922], [0.358, 5.54, 13.163], [9.288, 7.178, 20.977], [8.39, 9.827, 13.141], [1.666, 4.424, 10.448], [9.501, 5.887, 16.588], [2.246, 1.765, 14.818], [4.054, 3.634, 18.818], [8.593, 6.284, 14.08], [6.602, 8.939, 12.13], [2.489, 6.387, 14.399], [8.048, 2.997, 16.494]]}, "run_times": ["melt and quench of 2 cells with the learned potential PET-MAD, 64 runs (153 atoms): 2,117 to 4,718 s each on 4 vCPUs (AMD EPYC, Intel Xeon).", "r²SCAN relaxation, 128 runs (153 atoms): 93 to 873 s each on 16 vCPUs (AMD EPYC, Intel Xeon).", "HSE06 single point, 4 runs (153 atoms): 339 to 853 s each on 16 vCPUs (AMD EPYC, Intel Xeon)."]}